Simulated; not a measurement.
{"fragment": "CH3CC", "formula": "C3H3", "face": "PtSi(011)", "about": "Part of a network of reactions for the thermal atomic layer deposition of PtSi on itself. The slab was cut from the crystal at rev-vdW-DF2's lattice (a = 5.657, b = 3.626, c = 5.967 Å), and is 8.2 Å thick, with its lowest 50% of atoms held and Si outermost. In rev-vdW-DF2 it had the lowest surface energy of 37 endings of 9 low-index faces that aren't polar, each in its smallest cell, at chemical potentials midway between those of the film's equilibria with its two neighbouring solids. In rev-vdW-DF2's tests of this slab with Cl, CO and an adatom, a finer k-mesh than the energies' moved an energy of adsorption by up to 0.02 eV (1.4%), and more held layers by 0.11 eV (9.7%), where the percentages are of those energies' mean size.", "method": "Plane-wave PAW DFT. rev-vdW-DF2 made the structures and vibrations, from starts that learned potentials proposed, and r²SCAN+rVV10, optB88-vdW and RPBE are single points on those structures. optB88-vdW is close kin to rev-vdW-DF2, so their agreement shows little, and RPBE has no dispersion, so it binds large fragments too weakly. A star marks what is adsorbed. Each fragment is alone in its cell on a clean face, where a film that grows is crowded and rough. Energies are electronic, with no zero-point energy unless they say so. The slab is Pt48Si48, with its lowest 48 atoms held, in a cell of 1.58 nm² by 25 Å, with a dipole correction. Its k-mesh is 2×2 shifted for structures and 2×2 shifted for energies, which are extrapolated from a Gaussian smearing of 0.2 eV. Each energy had a search for lower electronic states. rev-vdW-DF2's also tested for a magnet, and the other methods have spin only where it found one. Free molecules and solids were relaxed in rev-vdW-DF2 too, in cells and meshes of their own, and each method has one cutoff for them and the slab. Atoms count as bonded within 1.22 times the sum of their covalent radii plus 0.1 Å, and hollows of different stacking aren't told apart. Wavenumbers are with the slab held still, so by the reduced mass the stretch of a bond to one of its atoms is too low, by up to about half where that atom is much the lighter.", "search": "The learned potential PET-MAD relaxed 112 starts, which were made by docking it at random sites. It then tried 64 changes to the lowest. Another learned potential relaxed 144 more starts. DFT relaxed 3 of the proposed structures.", "known_errors": ["Against 9 binding energies of H, O and small molecules on Ru, Rh and Ir, derived from measurements, the mean absolute error was 0.33 eV (29% of the mean size) in rev-vdW-DF2, 0.49 (43%) in r²SCAN+rVV10, 0.33 (29%) in optB88-vdW and 0.29 (25%) in RPBE. In rev-vdW-DF2, all of them were too strong. RPBE's error is mostly that of NH₃ and two alkanes, which it binds too weakly or not at all. In rev-vdW-DF2, 7 differences between them of over 0.2 eV (0.61 on average) were 25% off, and 100% had the right sign. So rev-vdW-DF2 missed our pass mark (0.2 eV and 25%, with differences under 50% off and 85% right in sign). Trends between faces are barely tested. No measured case had a halogen, a precursor or a large ligand, or was on Mo or a compound.", "A random 75 early fragments were searched again, about three times as hard and from another seed. In rev-vdW-DF2 that found a state over 0.1 eV lower (3% of a mean formation energy) in 6 of them, by at most 0.8 eV. The larger ones among them had had about 50 to 65 starts on PET-MAD, where later ones have 112."], "formation_energy_eV": {"reaction": "3 CH4(g) → CH3CC* + 4.5 H2(g)", "rev-vdW-DF2": 3.75, "r²SCAN+rVV10": 4.02, "optB88-vdW": 3.64, "RPBE": 4.18, "range": "0.54 eV, 14% of their mean size (0.38 eV without RPBE)", "signs": "agree"}, "in_rev-vdW-DF2": {"bonded": "C to 1 Si", "bonds_to_the_slab_Å": {"C1–Si(s)": [1.8]}, "own_bonds_Å": {"C1–C2": 1.22, "C2–C3": 1.45, "C3–H4": 1.1, "C3–H5": 1.1, "C3–H6": 1.1}, "bader_charge_e": -0.74, "bader_charges_e": {"C1": -0.64, "C2": -0.33, "C3": 0.09, "H4": 0.05, "H5": 0.05, "H6": 0.05}, "work_function_eV": {"clean": 5.07, "with_it": 4.56}, "largest_move_of_a_slab_atom_Å": 0.06, "structure_Å": "C1 0.00 0.00 1.68; C2 0.29 -0.23 2.84; C3 0.65 -0.50 4.22; H4 0.28 0.29 4.89; H5 1.74 -0.56 4.33; H6 0.22 -1.46 4.55; Si(s) -0.37 0.28 -0.06"}, "run_times": ["a search for a fragment's poses with the learned potential PET-MAD (102 atoms): 591 s on 16 vCPUs (AMD EPYC).", "relaxations with a learned potential, and not DFT (102 atoms): 26 s on one shared H100.", "rev-vdW-DF2 relaxation of a slab, 4 runs (96 to 102 atoms): 43 to 637 s each on 16 vCPUs (AMD EPYC, Intel Xeon).", "rev-vdW-DF2 single point on a slab, with a search for lower electronic states, 3 runs (96 to 102 atoms): 25 to 304 s each on 16 vCPUs (AMD EPYC).", "r²SCAN+rVV10 single point on a slab, with a search for lower electronic states, 2 runs (96 to 102 atoms): 137 to 149 s each on 16 vCPUs (AMD EPYC).", "optB88-vdW single point on a slab, with a search for lower electronic states, 2 runs (96 to 102 atoms): 42 to 48 s each on 16 vCPUs (AMD EPYC).", "RPBE single point on a slab, with a search for lower electronic states, 2 runs (96 to 102 atoms): 25 to 34 s each on 16 vCPUs (AMD EPYC).", "rev-vdW-DF2 force constants of an adsorbate by finite differences in the DFT code (102 atoms): 883 s on 16 vCPUs (AMD EPYC)."]}